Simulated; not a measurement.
{"subject": "Diffusion of As in place of Si, with one Si vacancy, along the (111) twin boundary of NiSi (MnP type)", "series": ["Vacancies, alone or with a guest, diffusing along the (111) twin boundary of NiSi (MnP type), in which the moving element changes", "Diffusion of As in place of Si, with one Si vacancy, along grain boundaries of NiSi (MnP type), in which the boundary changes"], "method": "Plane-wave PAW r²SCAN, at a cutoff of 480 eV, with no spin–orbit coupling, zero-point energy, tunnelling or entropy. The periodic cell has 240 sites and one defect, 10.1 Å from its images. Its size is fixed, as are the atoms at its second boundary, 12.7 Å away. The perfect crystal's cell has 96 sites, and meshes that are about as dense. A learned potential proposed the defect's forms and the hops between them, some of several atoms at once, within about 4.5 Å of the boundary. An optimiser of ours then relaxed on r²SCAN's forces the forms that might be lowest, and the forms and saddles of the lowest routes, aiming at 0.03 eV/Å, on 4 k-points and with a Gaussian smearing of 0.25 eV. Those runs had no spin. It passed by those of the host's hops that the potential, corrected by the case's DFT results, put about 0.3 eV or more under their route's top. Hops in which atoms pass from site to site in a ring round the cell, or that take an antisite about half its width from the rest of the defect, were left out. Each relaxed hop was traced from end to end, in steps that move no atom by more than about 1 Å, so a short one may have no points but its ends and its top. No frequencies were calculated. Each energy is a single point on 21 k-points, with a search for lower electronic states, extrapolated from a smearing of 0.15 eV. There the program solves a few k-points and interpolates to the rest, and the search's trials take a coarser mesh. The other methods are such single points on r²SCAN's deciding structures, on 21 k-points, scaled to their own volume of NiSi: PBEsol (360 eV, lengths × 0.9978) and RPBE (360 eV, lengths × 1.0162). Lengths, charges and moments are r²SCAN's. A route is a chain of hops that carries As on without end, at least partly along the named direction, and its migration barrier is its highest point over that defect's lowest form. A guest and its vacancy or extra atom travel together, within about half the cell's width, so routes on which they part are left out. Of the host's atoms only Si was sent from site to site, so forms and routes with antisites weren't sought, though any that turned up count. They could raise or lower the barrier. Each migration barrier counts from the lowest state in its own cell, so where the boundary binds the mover it can have a higher one than the crystal and still carry more.", "known_errors": "In random cases without a gap, a second search, twice as hard and on another potential, changed the easiest direction's value by 0.03 eV on average (2% of the mean value), and by over 0.1 eV in 4 of 32, and the other direction's by 0.02 eV on average (1% of the mean value), and by over 0.1 eV in 3 of 32. In tests, mostly of metals' grain boundaries, a new search in a cell of about twice the area changed the easiest direction's value by 0.15 eV on average (8% of the mean value), and by over 0.1 eV in 7 of 12, and the other direction's by 0.13 eV on average (6% of the mean value), and by over 0.1 eV in 3 of 11. One ordered boundary or interface at 0 K isn't a real one, which is more disordered and has many routes. ", "lab_check": "Too few measurements could be compared to pass or fail our migration barriers in conducting compounds. The mean error of r²SCAN was 1.56 eV for 3 loosely measured activation energies of guests in films of TiN (205% of their size, with all of ours too high). Such measurements disagree widely, and a film may have open gaps between its grains.", "clean_boundary": {"method": "r²SCAN", "crystal": "MnP type", "disorientation_deg": 83.43, "energy_J_m2": 0.748, "excess_volume_A": 0.21, "work_of_separation_J_m2": 3.09, "roomiest_hole_radius_A": 2.15, "roomiest_hole_radius_in_the_bulk_A": 1.93, "repeat_in_coincidence_cells": 1, "found_by": "A search of 1,863 trials on interatomic potentials, ranked by the learned PET-MAD, varied the grains' slide, the boundary's number of atoms and its repeat, at the crystal's composition. r²SCAN relaxed the lowest candidates, and this is the lowest of those that ended soundly, or the simplest that ties with it.", "parted_faces": "That work of separation is to the faces that its cut leaves. "}, "doubts": ["At the boundary a lone Si vacancy's lowest route passes through antisites in r²SCAN. Those weren't sought systematically beside the guest, so the guest's barrier may be too high, and its values don't compare with that vacancy's."], "in_the_perfect_crystal": [{"defect": "As in place of Si, with one Si vacancy", "searched": {"PET-MAD": {"starts": 53, "forms": 30, "paths": 158}, "r²SCAN": {"forms": 6, "paths": 3, "further_tops_looked_at": 2}}, "forms": [{"form": "A", "As": {"neighbours_A": {"Ni": [2.3, 2.32, 2.33, 2.38, 2.45, 2.5], "Si": [2.64]}, "next_atom_beyond_those_A": 3.1, "Voronoi_volume_A3": 13.8, "from_the_nearest_Si_site_A": 0.13, "Bader_charge_e": -0.15}, "emptiest_Si_site_before_it_was_emptied": {"neighbours_A": {"Ni": [2.26, 2.31, 2.31, 2.36, 2.39, 2.39], "Si": [2.65, 2.65]}, "next_atom_beyond_those_A": 3.16, "Voronoi_volume_A3": 12.3}, "nearest_atom_to_that_site_now_A": 2.26, "As_to_that_A": 2.52, "over_the_lowest_form_eV": {"r²SCAN": 0.0}}, {"form": "B", "As": {"neighbours_A": {"Ni": [2.29, 2.34, 2.34, 2.37, 2.43, 2.43], "Si": [2.72, 2.72]}, "next_atom_beyond_those_A": 3.19, "Voronoi_volume_A3": 12.9, "from_the_nearest_Si_site_A": 0.04, "Bader_charge_e": -0.14}, "emptiest_Si_site_before_it_was_emptied": {"neighbours_A": {"Ni": [2.26, 2.31, 2.31, 2.36, 2.39, 2.39], "Si": [2.65, 2.65]}, "next_atom_beyond_those_A": 3.16, "Voronoi_volume_A3": 12.3}, "nearest_atom_to_that_site_now_A": 2.22, "As_to_that_A": 4.48, "over_the_lowest_form_eV": {"r²SCAN": 0.25}}], "main_hops": [{"hop": 1, "between_forms": ["A", "A"], "atoms_that_move_A": [["As", 2.39]], "As_at_the_top": {"neighbours_A": {"Ni": [2.18, 2.19]}, "next_atom_beyond_those_A": 2.54, "Voronoi_volume_A3": 15.0, "Bader_charge_e": -0.13}, "top_over_its_two_ends_eV": {"r²SCAN": [1.15, 1.15]}, "top_over_the_lowest_form_eV": {"r²SCAN": 1.15}}, {"hop": 2, "between_forms": ["A", "B"], "atoms_that_move_A": [["Si", 3.21]], "Si_at_the_top": {"neighbours_A": {"Ni": [2.16, 2.17, 2.19, 2.32], "Si": [2.3, 2.52]}, "next_atom_beyond_those_A": 2.9, "Voronoi_volume_A3": 13.1, "Bader_charge_e": 0.48}, "top_over_its_two_ends_eV": {"r²SCAN": [1.49, 1.24]}, "top_over_the_lowest_form_eV": {"r²SCAN": 1.49}}], "lowest_route_in_any_direction": {"hops_in_a_repeat": 6, "repeat_A": 3.35, "highest_hop": 2, "migration_barrier_eV": {"r²SCAN": 1.49, "PBEsol": 1.58, "RPBE": 1.39}}}], "at_the_boundary": [{"defect": "As in place of Si, with one Si vacancy", "searched": {"PET-MAD": {"starts": 242, "forms": 247, "paths": 573}, "r²SCAN": {"forms": 14, "paths": 9, "further_tops_looked_at": 4}}, "forms": [{"form": "A", "As": {"height_A": 0.0, "neighbours_A": {"Ni": [2.43, 2.49, 2.49, 2.65, 2.65, 2.87, 2.88], "Si": [2.91, 2.92]}, "next_atom_beyond_those_A": 3.29, "Voronoi_volume_A3": 16.0, "from_the_nearest_Si_site_A": 1.15}, "emptiest_Si_site_before_it_was_emptied": {"height_A": 1.13, "neighbours_A": {"Ni": [2.24, 2.28, 2.33, 2.34, 2.58], "Si": [2.27, 2.55]}, "next_atom_beyond_those_A": 3.12, "Voronoi_volume_A3": 12.8}, "nearest_atom_to_that_site_now_A": 1.16, "As_to_that_A": 1.16, "over_the_lowest_form_eV": {"r²SCAN": 0.0}}, {"form": "B", "As": {"height_A": 1.31, "neighbours_A": {"Ni": [2.34, 2.34, 2.37, 2.37, 2.37, 2.5], "Si": [2.67, 2.7]}, "next_atom_beyond_those_A": 3.25, "Voronoi_volume_A3": 13.2, "from_the_nearest_Si_site_A": 0.05}, "emptiest_Si_site_before_it_was_emptied": {"height_A": 1.13, "neighbours_A": {"Ni": [2.24, 2.28, 2.33, 2.34, 2.58], "Si": [2.27, 2.55]}, "next_atom_beyond_those_A": 3.12, "Voronoi_volume_A3": 12.8}, "nearest_atom_to_that_site_now_A": 1.26, "As_to_that_A": 3.08, "host_atoms_well_off_their_sites": 1, "over_the_lowest_form_eV": {"r²SCAN": 0.53}}, {"form": "C", "As": {"height_A": 1.07, "neighbours_A": {"Ni": [2.27, 2.31, 2.38, 2.41, 2.58], "Si": [2.28, 2.67]}, "next_atom_beyond_those_A": 3.27, "Voronoi_volume_A3": 13.7, "from_the_nearest_Si_site_A": 0.11}, "emptiest_Si_site_before_it_was_emptied": {"height_A": 1.3, "neighbours_A": {"Ni": [2.32, 2.32, 2.32, 2.32, 2.33, 2.46], "Si": [2.6, 2.65]}, "next_atom_beyond_those_A": 3.12, "Voronoi_volume_A3": 12.5}, "nearest_atom_to_that_site_now_A": 2.26, "As_to_that_A": 3.03, "over_the_lowest_form_eV": {"r²SCAN": 1.04}}], "main_hops": [{"hop": 1, "between_forms": ["one that isn't listed", "B"], "atoms_that_move_A": [["Si", 3.07], ["Si", 1.24]], "Si_at_the_top": {"height_A": 1.14, "neighbours_A": {"Ni": [2.12, 2.15]}, "next_atom_beyond_those_A": 2.45, "Voronoi_volume_A3": 14.3}, "top_over_the_lowest_form_eV": {"r²SCAN": 2.23}}, {"hop": 2, "between_forms": ["B", "C"], "atoms_that_move_A": [["As", 2.99], ["Si", 1.12]], "As_at_the_top": {"height_A": 1.15, "neighbours_A": {"Ni": [2.17, 2.19]}, "next_atom_beyond_those_A": 2.52, "Voronoi_volume_A3": 15.0}, "top_over_its_two_ends_eV": {"r²SCAN": [1.76, 1.25]}, "top_over_the_lowest_form_eV": {"r²SCAN": 2.29}}], "lowest_route_along_[1-10]": {"hops_in_a_repeat": 17, "repeat_A": {"[1-10]": 1.83, "normal to [1-10]": 6.23}, "highest_hop": 2, "migration_barrier_eV": {"r²SCAN": 2.29, "PBEsol": 2.26, "RPBE": 2.07}}, "lowest_route_along_the_normal_to_[1-10]": {"hops_in_a_repeat": 17, "repeat_A": {"[1-10]": 1.83, "normal to [1-10]": 6.23}, "highest_hop": 2, "migration_barrier_eV": {"r²SCAN": 2.29, "PBEsol": 2.26, "RPBE": 2.07}}}], "result": {"in the perfect crystal": {"migration_barrier_eV": {"r²SCAN": 1.49, "PBEsol": 1.58, "RPBE": 1.39}}, "along [1-10]": {"migration_barrier_eV": {"r²SCAN": 2.29, "PBEsol": 2.26, "RPBE": 2.07}}, "along the normal to [1-10]": {"migration_barrier_eV": {"r²SCAN": 2.29, "PBEsol": 2.26, "RPBE": 2.07}}, "segregation_energy_eV_negative_if_bound": {"r²SCAN": -0.64, "PBEsol": -0.96, "RPBE": -0.69}, "easiest_top_over_the_lowest_state_in_the_perfect_crystal_eV": {"r²SCAN": 1.65, "PBEsol": 1.31, "RPBE": 1.38}, "easiest_direction_less_the_perfect_crystal_eV": {"r²SCAN": 0.8, "PBEsol": 0.68, "RPBE": 0.69}, "agreement": "The methods agree on the sign. In r²SCAN, PBEsol and RPBE the migration barrier is higher along the boundary. They span 0.12 eV, or 15% of the largest.", "with_the_segregation_energy_counted": {"about": "That difference plus the segregation energy is the change in the activation energy of the flux that this defect carries, while it's dilute and in equilibrium with the perfect crystal. A strongly bound one soon fills its sites, and then gains less. Another defect may carry more.", "easiest_direction_less_the_perfect_crystal_eV": {"r²SCAN": 0.16, "PBEsol": -0.28, "RPBE": -0.01}, "agreement": "The methods disagree on the sign. In PBEsol that flux has a lower activation energy along the boundary. In r²SCAN that flux has a higher activation energy along the boundary. In RPBE the difference is within 0.05 eV of zero. They span 0.44 eV, or 157% of the largest."}, "log10_rates": {"about": "The common logarithm of (kT/h) exp(−E/kT), per second, with that migration barrier as E. The prefactor is assumed, and entropies and correlation are left out, so it may be off by a few powers of ten. It's for a defect that is already there.", "at_100_C": {"easiest direction": {"r²SCAN": -18.0, "PBEsol": -17.6, "RPBE": -15.1, "spread": 2.9}, "perfect crystal": {"r²SCAN": -7.2, "PBEsol": -8.4, "RPBE": -5.9, "spread": 2.5}}, "at_400_C": {"easiest direction": {"r²SCAN": -4.0, "PBEsol": -3.8, "RPBE": -2.4, "spread": 1.6}, "perfect crystal": {"r²SCAN": 2.0, "PBEsol": 1.3, "RPBE": 2.7, "spread": 1.4}}}}, "structures": {"of": "As in place of Si, with one Si vacancy, at the boundary, relaxed in r²SCAN", "cell_A": [[10.3848, 6.2326, 0.0], [-7.9396, 6.2326, 0.0], [0.0, 0.0, 25.4229]], "boundary_at_z_A": 12.71, "symbols": "Ni Ni Ni Ni Ni Ni Ni Ni Ni Ni Ni Ni Ni Ni Ni Ni Ni Ni Si Si Si Si Si Si Si Si Si Si Si Si Si Si Si Si Si Si Si Si Si Si Si Si Ni Ni Ni Ni Ni Ni Ni Ni Ni Ni Ni Ni Ni Ni Ni Ni Ni Ni Ni Ni Ni Ni Ni Ni Ni Ni Ni Ni Ni Ni Ni Ni Ni Ni Ni Ni Ni Ni Ni Ni Ni Ni Ni Ni Ni Ni Ni Ni Ni Ni Ni Ni Ni Ni Ni Ni Ni Ni Ni Ni Ni Ni Ni Ni Ni Ni Ni Ni Ni Ni Ni Ni Ni Ni Ni Ni Ni Ni Ni Ni Ni Ni Ni Ni Ni Ni Ni Ni Ni Ni Ni Ni Ni Ni Ni Ni Ni Ni Ni Ni Ni Ni Si Si Si Si Si Si Si Si Si Si Si Si Si Si Si Si Si Si Si Si Si Si Si Si Si Si Si Si Si Si Si Si Si Si Si Si Si Si Si Si Si Si Si Si Si Si Si Si Si Si Si Si Si Si Si Si Si Si Si Si Si Si Si Si Si Si Si Si Si Si Si Si Si Si Si Si Si Si Si Si Si Si Si Si Si Si Si Si Si Si Si Si Si Si As", "lowest_form_A": [[-0.79, 5.01, 0.0], [0.1, 1.31, 0.0], [2.18, 2.55, 1.3], [1.4, 5.04, 1.55], [1.4, 5.04, 23.87], [2.18, 2.55, 24.12], [-2.62, 11.25, 0.0], [-1.73, 7.55, 0.0], [0.35, 8.78, 1.3], [-0.43, 11.27, 1.55], [-0.43, 11.27, 23.87], [0.35, 8.78, 24.12], [3.48, 11.25, 0.0], [4.38, 7.55, 0.0], [6.46, 8.78, 1.3], [5.68, 11.27, 1.55], [5.68, 11.27, 23.87], [6.46, 8.78, 24.12], [3.91, 1.01, 1.13], [-0.04, 3.24, 1.3], [3.63, 4.26, 1.33], [1.5, 0.35, 1.65], [1.5, 0.35, 23.77], [3.63, 4.26, 24.09], [-0.04, 3.24, 24.12], [3.91, 1.01, 24.29], [2.08, 7.24, 1.13], [-1.87, 9.48, 1.3], [1.79, 10.5, 1.33], [-0.33, 6.58, 1.65], [-0.33, 6.58, 23.77], [1.79, 10.5, 24.09], [-1.87, 9.48, 24.12], [2.08, 7.24, 24.29], [8.19, 7.24, 1.13], [4.24, 9.48, 1.3], [7.9, 10.5, 1.33], [5.78, 6.58, 1.65], [5.78, 6.58, 23.77], [7.9, 10.5, 24.09], [4.24, 9.48, 24.12], [8.19, 7.24, 24.29], [5.38, 0.01, 2.5], [4.41, 2.53, 2.76], [0.42, 3.7, 3.68], [1.41, 0.02, 4.01], [3.54, 1.25, 5.0], [2.56, 3.74, 5.25], [-1.41, 4.97, 6.21], [5.68, 1.26, 6.57], [1.7, 2.5, 7.5], [0.73, 4.99, 7.77], [2.87, 6.22, 8.71], [3.86, 2.52, 9.04], [-0.11, 3.7, 9.95], [-1.09, 6.2, 10.38], [2.86, 1.2, 11.18], [2.07, 3.76, 11.49], [5.04, 1.23, 12.71], [4.16, 4.93, 12.71], [2.06, 3.76, 13.93], [2.86, 1.2, 14.24], [-1.09, 6.19, 15.04], [-0.11, 3.7, 15.47], [3.86, 2.52, 16.38], [2.86, 6.22, 16.72], [0.73, 4.99, 17.66], [1.7, 2.5, 17.92], [5.68, 1.26, 18.85], [-1.41, 4.97, 19.21], [2.56, 3.74, 20.17], [3.54, 1.25, 20.42], [1.41, 0.01, 21.41], [0.42, 3.7, 21.74], [4.41, 2.53, 22.66], [5.38, 0.01, 22.93], [3.55, 6.25, 2.49], [2.58, 8.76, 2.76], [-1.41, 9.93, 3.69], [-0.42, 6.25, 4.02], [1.7, 7.48, 5.01], [0.73, 9.97, 5.27], [-3.24, 11.2, 6.18], [3.84, 7.5, 6.54], [-0.13, 8.7, 7.53], [-1.11, 11.22, 7.74], [1.02, 12.46, 8.72], [2.0, 8.75, 9.08], [-1.97, 9.93, 9.97], [-2.95, 12.45, 10.23], [1.03, 7.41, 11.33], [0.26, 9.93, 11.43], [3.25, 7.46, 12.71], [2.34, 11.16, 12.71], [0.26, 9.93, 14.0], [1.03, 7.41, 14.09], [-2.95, 12.45, 15.19], [-1.97, 9.93, 15.46], [1.99, 8.75, 16.34], [1.02, 12.46, 16.7], [-1.11, 11.22, 17.69], [-0.13, 8.69, 17.9], [3.84, 7.5, 18.89], [-3.24, 11.2, 19.24], [0.73, 9.97, 20.16], [1.7, 7.48, 20.41], [-0.42, 6.25, 21.4], [-1.41, 9.93, 21.73], [2.58, 8.76, 22.66], [3.55, 6.25, 22.93], [9.66, 6.25, 2.5], [8.69, 8.76, 2.76], [4.69, 9.93, 3.68], [5.69, 6.25, 4.01], [7.82, 7.48, 5.0], [6.84, 9.98, 5.25], [2.87, 11.19, 6.19], [9.94, 7.5, 6.55], [5.98, 8.72, 7.48], [4.99, 11.22, 7.73], [7.12, 12.45, 8.71], [8.11, 8.77, 9.05], [4.13, 9.94, 9.96], [3.15, 12.47, 10.25], [7.15, 7.44, 11.17], [6.36, 9.92, 11.42], [9.34, 7.47, 12.71], [8.42, 11.15, 12.71], [6.36, 9.91, 14.0], [7.15, 7.44, 14.25], [3.16, 12.47, 15.18], [4.13, 9.94, 15.46], [8.11, 8.77, 16.37], [7.12, 12.45, 16.71], [4.99, 11.22, 17.7], [5.98, 8.72, 17.95], [9.94, 7.5, 18.88], [2.87, 11.19, 19.23], [6.84, 9.98, 20.17], [7.82, 7.48, 20.42], [5.69, 6.24, 21.42], [4.7, 9.93, 21.74], [8.68, 8.76, 22.66], [9.66, 6.24, 22.93], [2.13, 2.18, 3.51], [1.81, 5.49, 3.82], [4.28, 4.5, 3.9], [-0.31, 1.54, 4.26], [0.3, 3.45, 5.98], [1.81, 0.51, 6.33], [2.44, 5.73, 6.41], [3.96, 2.79, 6.76], [4.57, 4.68, 8.47], [-0.02, 1.75, 8.84], [2.45, 0.76, 8.92], [2.13, 4.06, 9.28], [2.75, 5.89, 11.04], [0.65, 2.02, 11.38], [4.27, 3.0, 11.41], [4.26, 3.0, 14.02], [0.65, 2.02, 14.04], [2.75, 5.89, 14.38], [2.13, 4.06, 16.14], [2.45, 0.76, 16.5], [-0.02, 1.75, 16.58], [4.57, 4.68, 16.95], [3.96, 2.79, 18.66], [2.44, 5.73, 19.01], [1.81, 0.51, 19.09], [0.3, 3.45, 19.44], [-0.31, 1.54, 21.16], [4.28, 4.5, 21.53], [1.81, 5.48, 21.6], [2.13, 2.18, 21.92], [0.3, 8.41, 3.51], [-0.02, 11.72, 3.82], [2.44, 10.73, 3.9], [-2.14, 7.77, 4.27], [-1.52, 9.66, 5.99], [-0.0, 6.73, 6.36], [0.61, 11.97, 6.41], [2.12, 9.02, 6.79], [2.74, 10.93, 8.48], [-1.82, 7.91, 8.89], [0.63, 6.93, 9.04], [0.3, 10.29, 9.23], [0.94, 12.13, 11.07], [-1.19, 8.22, 11.4], [2.47, 9.22, 11.42], [-1.47, 11.47, 11.58], [-1.47, 11.47, 13.84], [2.48, 9.22, 14.0], [-1.19, 8.22, 14.02], [0.94, 12.13, 14.36], [0.3, 10.29, 16.2], [0.63, 6.93, 16.38], [-1.82, 7.91, 16.53], [2.74, 10.93, 16.94], [2.12, 9.02, 18.64], [0.61, 11.97, 19.02], [-0.0, 6.72, 19.06], [-1.52, 9.66, 19.43], [-2.14, 7.77, 21.15], [2.44, 10.73, 21.52], [-0.02, 11.71, 21.6], [0.3, 8.41, 21.91], [6.41, 8.41, 3.51], [6.09, 11.72, 3.82], [8.56, 10.73, 3.91], [3.96, 7.77, 4.25], [4.57, 9.67, 5.96], [6.1, 6.73, 6.32], [6.71, 11.97, 6.4], [8.24, 9.04, 6.78], [8.87, 10.95, 8.53], [4.26, 7.97, 8.82], [6.73, 6.99, 8.91], [6.41, 10.29, 9.21], [7.04, 12.12, 11.06], [4.92, 8.2, 11.38], [8.6, 9.25, 11.4], [4.63, 11.46, 11.58], [4.63, 11.45, 13.84], [8.6, 9.25, 14.02], [4.93, 8.2, 14.04], [7.04, 12.12, 14.36], [6.4, 10.29, 16.21], [6.73, 6.99, 16.51], [4.26, 7.97, 16.6], [8.87, 10.95, 16.9], [8.24, 9.04, 18.65], [6.72, 11.97, 19.02], [6.09, 6.73, 19.1], [4.57, 9.66, 19.46], [3.96, 7.77, 21.17], [8.56, 10.73, 21.52], [6.09, 11.71, 21.61], [6.41, 8.41, 21.92], [0.41, 5.43, 12.71]], "top_of_the_easiest_route_A": [[-0.79, 5.01, 0.0], [0.1, 1.31, 0.0], [2.18, 2.55, 1.3], [1.4, 5.04, 1.55], [1.4, 5.04, 23.87], [2.18, 2.55, 24.12], [-2.62, 11.25, 0.0], [-1.73, 7.55, 0.0], [0.35, 8.78, 1.3], [-0.43, 11.27, 1.55], [-0.43, 11.27, 23.87], [0.35, 8.78, 24.12], [3.48, 11.25, 0.0], [4.38, 7.55, 0.0], [6.46, 8.78, 1.3], [5.68, 11.27, 1.55], [5.68, 11.27, 23.87], [6.46, 8.78, 24.12], [3.91, 1.01, 1.13], [-0.04, 3.24, 1.3], [3.63, 4.26, 1.33], [1.5, 0.35, 1.65], [1.5, 0.35, 23.77], [3.63, 4.26, 24.09], [-0.04, 3.24, 24.12], [3.91, 1.01, 24.29], [2.08, 7.24, 1.13], [-1.87, 9.48, 1.3], [1.79, 10.5, 1.33], [-0.33, 6.58, 1.65], [-0.33, 6.58, 23.77], [1.79, 10.5, 24.09], [-1.87, 9.48, 24.12], [2.08, 7.24, 24.29], [8.19, 7.24, 1.13], [4.24, 9.48, 1.3], [7.9, 10.5, 1.33], [5.78, 6.58, 1.65], [5.78, 6.58, 23.77], [7.9, 10.5, 24.09], [4.24, 9.48, 24.12], [8.19, 7.24, 24.29], [5.39, 0.01, 2.49], [4.42, 2.52, 2.76], [0.44, 3.69, 3.68], [1.43, 0.0, 4.01], [3.56, 1.23, 4.99], [2.59, 3.72, 5.24], [-1.37, 4.94, 6.18], [5.7, 1.22, 6.51], [1.74, 2.46, 7.48], [0.79, 4.94, 7.76], [2.9, 6.15, 8.74], [3.92, 2.48, 8.98], [-0.11, 3.68, 9.95], [-1.09, 6.15, 10.24], [2.84, 1.14, 11.24], [2.18, 3.67, 11.5], [5.04, 1.25, 12.71], [4.02, 5.04, 13.02], [2.02, 3.73, 14.04], [2.81, 1.2, 14.22], [-1.17, 6.27, 15.19], [-0.17, 3.73, 15.46], [3.8, 2.56, 16.37], [2.81, 6.25, 16.76], [0.68, 5.01, 17.72], [1.67, 2.51, 17.95], [5.64, 1.3, 18.87], [-1.44, 4.98, 19.23], [2.54, 3.75, 20.18], [3.53, 1.26, 20.43], [1.4, 0.02, 21.42], [0.41, 3.7, 21.75], [4.4, 2.53, 22.66], [5.38, 0.02, 22.93], [3.56, 6.25, 2.49], [2.59, 8.75, 2.76], [-1.39, 9.92, 3.67], [-0.4, 6.24, 4.01], [1.73, 7.46, 5.0], [0.75, 9.96, 5.26], [-3.2, 11.18, 6.15], [3.87, 7.47, 6.56], [-0.11, 8.7, 7.52], [-1.02, 11.22, 7.67], [1.09, 12.43, 8.66], [2.08, 8.71, 9.02], [-1.73, 9.87, 9.64], [-2.89, 12.36, 10.25], [1.05, 7.39, 11.18], [0.23, 9.93, 11.44], [3.18, 7.5, 12.74], [2.31, 11.17, 12.68], [0.19, 9.98, 13.97], [0.94, 7.49, 14.23], [-2.95, 12.46, 15.12], [-2.02, 10.01, 15.4], [1.98, 8.79, 16.38], [0.99, 12.47, 16.69], [-1.14, 11.25, 17.68], [-0.16, 8.76, 17.94], [3.82, 7.51, 18.88], [-3.26, 11.22, 19.23], [0.71, 9.99, 20.18], [1.69, 7.5, 20.43], [-0.43, 6.26, 21.42], [-1.42, 9.94, 21.74], [2.57, 8.76, 22.67], [3.55, 6.25, 22.93], [9.67, 6.24, 2.48], [8.7, 8.76, 2.76], [4.71, 9.92, 3.69], [5.71, 6.24, 4.0], [7.85, 7.48, 4.97], [6.86, 9.95, 5.24], [2.91, 11.18, 6.18], [10.0, 7.49, 6.52], [6.01, 8.67, 7.51], [5.03, 11.19, 7.75], [7.15, 12.38, 8.7], [8.15, 8.72, 9.03], [4.17, 9.87, 9.97], [3.12, 12.42, 10.25], [7.15, 7.43, 11.29], [6.35, 9.91, 11.44], [9.34, 7.46, 12.69], [8.44, 11.15, 12.68], [6.34, 9.93, 14.01], [7.11, 7.43, 14.13], [3.12, 12.47, 15.18], [4.1, 9.96, 15.48], [8.08, 8.79, 16.33], [7.1, 12.49, 16.7], [4.97, 11.24, 17.69], [5.95, 8.73, 17.92], [9.92, 7.51, 18.88], [2.85, 11.21, 19.24], [6.82, 9.99, 20.16], [7.8, 7.49, 20.42], [5.68, 6.26, 21.41], [4.69, 9.94, 21.74], [8.68, 8.76, 22.66], [9.66, 6.25, 22.93], [2.15, 2.17, 3.5], [1.83, 5.47, 3.82], [4.29, 4.5, 3.88], [-0.28, 1.54, 4.24], [0.34, 3.42, 5.97], [1.86, 0.47, 6.34], [2.48, 5.71, 6.41], [4.0, 2.77, 6.74], [4.63, 4.66, 8.42], [0.03, 1.71, 8.82], [2.49, 0.73, 8.98], [2.21, 3.96, 9.28], [2.82, 5.88, 11.11], [0.68, 1.98, 11.38], [0.42, 5.17, 11.58], [0.28, 5.26, 13.84], [4.21, 2.96, 14.0], [0.61, 2.0, 14.04], [2.64, 5.99, 14.48], [2.09, 4.09, 16.24], [2.42, 0.77, 16.5], [-0.05, 1.76, 16.6], [4.55, 4.73, 16.92], [3.94, 2.82, 18.66], [2.41, 5.75, 19.05], [1.8, 0.52, 19.1], [0.27, 3.45, 19.47], [-0.32, 1.54, 21.17], [4.27, 4.51, 21.52], [1.8, 5.49, 21.62], [2.12, 2.19, 21.92], [0.32, 8.4, 3.51], [-0.0, 11.7, 3.81], [2.46, 10.73, 3.89], [-2.12, 7.76, 4.24], [-1.5, 9.64, 5.96], [0.02, 6.7, 6.35], [0.66, 11.97, 6.36], [2.15, 9.0, 6.75], [2.8, 10.89, 8.47], [-1.82, 7.84, 8.8], [0.67, 6.93, 8.92], [0.43, 10.3, 9.23], [0.85, 12.11, 11.04], [-1.16, 8.15, 11.37], [2.44, 9.23, 11.39], [-1.49, 11.51, 13.55], [2.42, 9.27, 14.01], [-1.26, 8.26, 14.03], [0.9, 12.14, 14.34], [0.25, 10.31, 16.18], [0.57, 7.01, 16.52], [-1.89, 8.04, 16.58], [2.71, 10.95, 16.95], [2.11, 9.04, 18.66], [0.59, 11.98, 19.01], [-0.04, 6.76, 19.11], [-1.55, 9.7, 19.45], [-2.15, 7.78, 21.16], [2.44, 10.74, 21.53], [-0.03, 11.73, 21.61], [0.29, 8.43, 21.92], [6.42, 8.4, 3.5], [6.11, 11.69, 3.81], [8.57, 10.73, 3.89], [3.98, 7.76, 4.26], [4.62, 9.64, 5.99], [6.14, 6.71, 6.32], [6.74, 11.93, 6.39], [8.27, 9.0, 6.75], [8.89, 10.88, 8.46], [4.33, 7.88, 8.86], [6.81, 6.9, 9.02], [6.44, 10.23, 9.24], [7.03, 12.14, 11.06], [4.93, 8.13, 11.4], [8.58, 9.22, 11.38], [4.62, 11.44, 11.57], [4.6, 11.46, 13.84], [8.56, 9.23, 13.98], [4.88, 8.24, 14.03], [7.02, 12.14, 14.33], [6.38, 10.32, 16.21], [6.7, 6.99, 16.44], [4.24, 7.96, 16.57], [8.82, 10.96, 16.94], [8.21, 9.04, 18.64], [6.7, 11.99, 19.02], [6.08, 6.75, 19.08], [4.56, 9.68, 19.45], [3.96, 7.78, 21.17], [8.54, 10.74, 21.52], [6.08, 11.73, 21.61], [6.4, 8.42, 21.91], [5.27, 3.98, 11.56]]}, "run_times": ["search for forms and paths on the learned potential PET-MAD (239 atoms): 7,226 s on 16 vCPUs (AMD EPYC).", "r²SCAN relaxations of forms, paths and saddles in the DFT code, 14 runs (239 atoms): 16 to 115 s each on one H100.", "force constants on the learned potential PET-MAD, from which DFT's optimiser starts, 11 runs (239 atoms): 90 to 321 s each on 8 vCPUs (AMD EPYC, Intel Xeon).", "search for forms and paths on the learned potential PET-MAD, 14 runs (95 to 239 atoms): 2 to 909 s each on 8 vCPUs (AMD EPYC, Intel Xeon).", "r²SCAN single point, with a search for lower electronic states, in the DFT code, 5 runs (239 atoms): 64 to 80 s each on one H100.", "PBEsol stresses of the perfect crystal, for its lattice, in the DFT code (8 atoms): 54 s on 16 vCPUs (AMD EPYC).", "PBEsol single point, with a search for lower electronic states, in the DFT code, 3 runs (239 atoms): 33 to 34 s each on one H100.", "RPBE stresses of the perfect crystal, for its lattice, in the DFT code (8 atoms): 49 s on 16 vCPUs (AMD EPYC).", "RPBE single point, with a search for lower electronic states, in the DFT code, 3 runs (239 atoms): 33 to 42 s each on one H100.", "r²SCAN single point, with a search for lower electronic states, in the DFT code (240 atoms): 58 s on one H200.", "PBEsol single point, with a search for lower electronic states, in the DFT code (240 atoms): 27 s on one H200.", "RPBE single point, with a search for lower electronic states, in the DFT code (240 atoms): 39 s on one H200.", "r²SCAN relaxations of forms, paths and saddles in the DFT code, 8 runs (95 atoms): 256 to 835 s each on 8 vCPUs (AMD EPYC 9755).", "r²SCAN single point, with a search for lower electronic states, in the DFT code, 5 runs (95 to 96 atoms): 413 to 728 s each on 8 vCPUs (AMD EPYC, AMD EPYC 9755).", "PBEsol single point, with a search for lower electronic states, in the DFT code, 3 runs (95 to 96 atoms): 172 to 258 s each on 8 vCPUs (AMD EPYC, AMD EPYC 9755).", "RPBE single point, with a search for lower electronic states, in the DFT code, 3 runs (95 to 96 atoms): 156 to 262 s each on 8 vCPUs (AMD EPYC, AMD EPYC 9755)."]}